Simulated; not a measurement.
{"material": "amorphous SiO₂/largely crystalline HfO₂ with an oxide layer of 75% La and 25% Nb", "family": "dipole layers between amorphous silica and largely crystalline hafnia", "design": {"dopant": "Nb", "codopant": "La", "share": 75}, "added_cations_1e14_per_cm2": {"La": 5.44, "Nb": 1.81}, "method": "Learned potentials made this structure. NEP89 quenched the two films, and PET-MAD relaxed them, and then, with every mass set to 25 u, melted the middle of the stack at 5000 K, held it at 3200 K for 4.5 ps, cooled it to 1400 K in 9 ps and then to 100 K, and relaxed it. r²SCAN at 500 eV (PAW, Γ point, dipole correction) then relaxed it for up to 12 steps, towards 0.12 eV/Å. Atoms tagged 0 stayed where the potentials put them, and those tagged 2 moved as one body. The undoped stacks' and crystalline oxides' values were calculated beforehand in the DFT code, with the same PAW files. A threshold shift is the vacuum step of a blank, which is the same stack with a layer of HfO₂, less this stack's.", "check_against_measurements": "This method missed its check: for six elements, differences between mean shifts were 0.32 V off, where 0.25 was allowed and predicting no change gives 0.44. That supports a large change's direction, and not its size. The other quantities are unchecked. No measured shift was compared for Nb.", "limits": "There is no silicon channel, gate metal or fixed charge, and the layer was put at the interface by hand. The potentials have no explicit long-range electrostatics. PET-MAD's energies favour large dipoles more than r²SCAN's do, so it probably exaggerates differences between layers. The slab's free faces can set its gap. The melt's height is fixed by an assumed volume for each oxide, which the added thickness mostly repeats.", "note": "This is one small glass. Its step scatters from glass to glass by 0.6 to 1.2 V, depending on the layer, so only the mean of many is a prediction. A state's shares are as the DFT code divides it among the atoms, and another division would give other shares.", "zero_of_the_shifts": "The blank only adds HfO₂ to HfO₂, which should shift nothing, yet its vacuum step lies 0.26 ± 0.05 V from that of the stack with no layer, for an unknown cause. So the zero of these shifts is unsure by about that much, and those from the blank were mostly more negative than the measured ones.", "threshold_shift_of_all_cells_V": {"mean": -0.548, "standard_error": 0.065, "cells": 128, "mean_from_the_stack_with_no_layer": -0.283}, "r2SCAN": {"vacuum_step_hafnia_less_silica_eV": -1.332, "slab_gap_eV": 3.904, "highest_filled_state_shares": {"O": 0.95, "Si": 0.03, "Hf": 0.0, "La": 0.02, "Nb": 0.0}, "lowest_empty_state_shares": {"O": 0.33, "Si": 0.01, "Hf": 0.06, "La": 0.07, "Nb": 0.54}, "threshold_shift_V": 0.325, "largest_force_left_eV_per_angstrom": 0.039, "dopants": {"La": {"effective_coordination_number": 5.35, "oxygen_bond_angstrom": 2.401, "share_of_its_oxygens_on_Si": 0.41, "share_of_its_oxygens_on_Hf": 0.52}, "Nb": {"effective_coordination_number": 4.54, "oxygen_bond_angstrom": 1.91, "share_of_its_oxygens_on_Si": 0.3, "share_of_its_oxygens_on_Hf": 0.4}}, "Si_O_Si_bridges": 43, "oxygens_on_one_Si": 10, "O_O_bonds": 0}, "structure_from_the_learned_potentials": {"cell_angstrom": [10.5, 10.5, 30.0], "elements": "O Si O Si O O O O O O Si O Si O O O O Si O Si O O O Si O O Si O O O O Si Si Si O O Si O Si O O O O O O O Si Si Si O Si O Si Si O Si O O O O Si O Si Si O O O O O O Si O O Hf O O Hf Hf Hf Hf O Hf O O Hf O Hf Hf Hf Hf O Hf O O O Hf O O Hf Hf O O O O O O O O O O O Hf Hf O O O O O Hf O Hf Hf O Hf Hf O O O Hf O O O O O O O Hf O O O O O O O O O O O O O La La La O La O La La Nb O O O Nb O O O", "tags": "0111001110100100101001000110011000001110001100011101000001111011111110112112122221121222211112211221122221221212112122212112111222211211111212111111111111111111111111", "positions_angstrom": [[3.092, 1.121, 7.808], [10.471, 8.782, 11.402], [6.796, 9.063, 9.833], [5.735, 9.361, 11.019], [2.183, 6.984, 6.017], [3.866, 6.94, 8.057], [1.496, 1.852, 10.08], [9.832, 8.248, 10.004], [4.19, 8.992, 10.661], [9.058, 6.115, 8.726], [2.667, 9.436, 10.764], [5.565, 9.463, 7.65], [1.804, 0.98, 8.773], [0.311, 6.085, 10.831], [3.583, 2.873, 5.994], [0.832, 9.074, 6.655], [7.797, 1.684, 10.693], [8.568, 6.41, 7.216], [2.102, 9.976, 9.373], [7.041, 9.083, 8.211], [3.903, 4.361, 8.291], [9.762, 8.314, 12.76], [1.005, 6.893, 8.328], [4.42, 4.039, 6.777], [9.868, 6.897, 6.326], [5.708, 0.431, 11.543], [7.055, 1.289, 12.07], [9.535, 0.22, 5.647], [8.294, 2.97, 8.276], [4.37, 3.256, 14.312], [7.07, 7.747, 14.558], [8.001, 0.454, 6.18], [0.483, 0.132, 6.382], [3.167, 1.306, 6.203], [6.786, 10.088, 5.442], [8.024, 4.979, 6.593], [5.708, 8.453, 13.941], [7.364, 6.202, 11.652], [0.02, 3.489, 11.956], [7.524, 7.674, 7.457], [7.779, 2.079, 6.001], [0.487, 0.898, 7.829], [2.504, 0.255, 11.835], [1.513, 4.079, 11.701], [7.997, 10.326, 7.709], [5.934, 3.531, 6.983], [3.774, 6.914, 6.413], [8.243, 3.048, 9.907], [5.629, 3.898, 13.478], [1.599, 8.394, 11.363], [7.532, 3.424, 6.925], [5.239, 4.634, 12.09], [3.947, 5.738, 9.164], [5.308, 9.598, 6.052], [4.627, 8.132, 5.701], [0.841, 7.464, 6.804], [4.285, 0.281, 5.635], [7.036, 4.043, 10.241], [7.919, 0.423, 13.074], [10.447, 10.397, 11.227], [1.062, 1.024, 11.432], [4.343, 5.45, 5.949], [10.324, 6.795, 9.465], [6.289, 5.268, 10.98], [9.698, 3.397, 10.529], [1.95, 6.264, 13.008], [2.874, 5.861, 10.358], [5.392, 5.976, 9.844], [0.5, 2.015, 12.527], [1.712, 0.873, 5.57], [1.77, 5.668, 11.536], [9.616, 4.15, 13.06], [3.808, 3.11, 22.551], [4.452, 9.909, 16.953], [5.329, 3.553, 19.173], [9.009, 8.356, 24.506], [9.328, 3.183, 20.4], [10.306, 3.105, 24.134], [2.394, 8.357, 23.033], [5.058, 3.105, 24.136], [6.529, 10.105, 22.744], [6.643, 1.529, 19.113], [3.184, 0.898, 15.871], [9.058, 6.604, 22.548], [9.092, 10.097, 20.484], [9.008, 1.358, 24.506], [10.306, 6.604, 24.134], [10.307, 10.104, 24.135], [7.643, 1.355, 23.03], [1.467, 10.105, 16.276], [5.653, 6.375, 19.881], [3.873, 2.95, 20.458], [7.831, 1.484, 20.936], [9.058, 10.104, 22.549], [3.76, 8.358, 24.509], [3.76, 6.587, 20.35], [3.006, 6.129, 18.657], [3.759, 4.862, 24.51], [2.393, 4.858, 23.034], [1.442, 4.842, 18.672], [2.694, 2.97, 18.816], [0.95, 4.855, 24.556], [3.759, 1.358, 24.508], [9.009, 4.857, 24.507], [1.281, 6.607, 22.745], [6.68, 5.584, 17.22], [9.059, 3.106, 22.548], [6.202, 8.354, 24.554], [10.359, 8.595, 20.205], [6.531, 3.105, 22.745], [10.337, 1.251, 20.463], [5.057, 10.104, 24.135], [1.184, 1.454, 19.003], [9.397, 5.936, 15.763], [6.202, 1.355, 24.557], [5.551, 1.137, 17.426], [1.28, 3.106, 22.747], [1.28, 10.107, 22.746], [7.644, 4.855, 23.03], [7.912, 3.122, 18.861], [2.393, 1.357, 23.034], [9.6, 6.755, 20.446], [0.335, 6.532, 18.491], [7.643, 8.356, 23.031], [3.655, 10.154, 20.273], [2.978, 8.757, 16.233], [2.762, 0.098, 18.458], [3.808, 10.106, 22.55], [5.057, 6.604, 24.134], [6.529, 6.605, 22.744], [3.809, 6.608, 22.55], [8.406, 6.426, 18.856], [5.057, 1.221, 20.377], [0.951, 8.356, 24.558], [0.609, 0.007, 14.614], [4.859, 9.308, 18.948], [6.885, 4.924, 19.15], [2.89, 4.783, 20.878], [0.024, 4.938, 20.534], [0.951, 1.355, 24.558], [4.292, 5.487, 16.029], [6.202, 4.854, 24.556], [2.89, 8.361, 20.856], [2.517, 1.356, 20.848], [7.904, 4.779, 20.904], [4.599, 7.328, 14.279], [1.884, 4.544, 16.75], [7.809, 10.401, 18.931], [6.501, 4.922, 14.398], [5.539, 8.09, 16.712], [6.873, 8.237, 18.684], [3.986, 1.06, 13.684], [3.906, 3.284, 16.771], [5.284, 9.89, 14.638], [8.733, 6.144, 13.376], [0.478, 8.192, 16.075], [9.032, 9.724, 14.578], [2.383, 6.614, 15.222], [9.707, 7.147, 17.038], [7.906, 8.347, 20.922], [0.145, 3.157, 18.771], [0.256, 0.439, 17.598], [5.859, 6.408, 15.767], [6.321, 2.464, 12.967], [8.444, 8.488, 16.89], [6.053, 8.566, 12.369]]}, "structure_after_r2SCAN": {"cell_angstrom": [10.5, 10.5, 30.0], "elements": "O Si O Si O O O O O O Si O Si O O O O Si O Si O O O Si O O Si O O O O Si Si Si O O Si O Si O O O O O O O Si Si Si O Si O Si Si O Si O O O O Si O Si Si O O O O O O Si O O Hf O O Hf Hf Hf Hf O Hf O O Hf O Hf Hf Hf Hf O Hf O O O Hf O O Hf Hf O O O O O O O O O O O Hf Hf O O O O O Hf O Hf Hf O Hf Hf O O O Hf O O O O O O O Hf O O O O O O O O O O O O O La La La O La O La La Nb O O O Nb O O O", "tags": "0111001110100100101001000110011000001110001100011101000001111011111110112112122221121222211112211221122221221212112122212112111222211211111212111111111111111111111111", "positions_angstrom": [[3.092, 1.121, 7.808], [10.593, 8.797, 11.355], [6.868, 9.063, 9.821], [5.812, 9.383, 10.991], [2.183, 6.984, 6.017], [3.866, 6.94, 8.057], [1.562, 1.868, 10.077], [9.884, 8.257, 9.996], [4.277, 9.052, 10.587], [9.058, 6.115, 8.726], [2.749, 9.458, 10.715], [5.565, 9.463, 7.65], [1.804, 0.98, 8.773], [0.33, 6.096, 10.846], [3.583, 2.873, 5.994], [0.832, 9.074, 6.655], [7.95, 1.643, 10.654], [8.568, 6.41, 7.216], [2.124, 9.975, 9.343], [7.041, 9.083, 8.211], [3.903, 4.361, 8.291], [9.94, 8.347, 12.743], [1.005, 6.893, 8.328], [4.42, 4.039, 6.777], [9.868, 6.897, 6.326], [5.843, 0.444, 11.534], [7.238, 1.253, 12.043], [9.535, 0.22, 5.647], [8.294, 2.97, 8.276], [4.632, 3.23, 14.254], [7.34, 7.756, 14.428], [8.001, 0.454, 6.18], [0.483, 0.132, 6.382], [3.167, 1.306, 6.203], [6.786, 10.088, 5.442], [8.024, 4.979, 6.593], [5.94, 8.435, 13.892], [7.469, 6.249, 11.533], [0.056, 3.467, 11.909], [7.524, 7.674, 7.457], [7.779, 2.079, 6.001], [0.487, 0.898, 7.829], [2.609, 0.268, 11.795], [1.544, 4.088, 11.702], [7.997, 10.326, 7.709], [5.934, 3.531, 6.983], [3.774, 6.914, 6.413], [8.313, 3.04, 9.895], [5.877, 3.892, 13.414], [1.708, 8.39, 11.311], [7.532, 3.424, 6.925], [5.37, 4.659, 12.088], [3.947, 5.738, 9.164], [5.308, 9.598, 6.052], [4.627, 8.132, 5.701], [0.841, 7.464, 6.804], [4.285, 0.281, 5.635], [7.103, 4.019, 10.25], [8.08, 0.355, 13.034], [10.552, 10.406, 11.198], [1.157, 1.033, 11.433], [4.343, 5.45, 5.949], [10.33, 6.788, 9.464], [6.373, 5.287, 10.933], [9.79, 3.406, 10.45], [2.02, 6.278, 12.998], [2.886, 5.868, 10.352], [5.413, 5.944, 9.815], [0.548, 2.011, 12.507], [1.712, 0.873, 5.57], [1.804, 5.672, 11.541], [9.591, 4.084, 12.98], [4.432, 3.143, 22.418], [4.868, 9.89, 16.874], [5.888, 3.552, 19.034], [9.633, 8.389, 24.373], [9.866, 3.197, 20.264], [10.929, 3.138, 24.001], [3.018, 8.39, 22.9], [5.681, 3.138, 24.003], [7.153, 10.138, 22.611], [7.177, 1.548, 18.976], [3.56, 0.911, 15.832], [9.682, 6.638, 22.415], [9.673, 10.111, 20.332], [9.632, 1.391, 24.373], [10.929, 6.638, 24.001], [10.931, 10.137, 24.002], [8.266, 1.388, 22.897], [1.859, 10.086, 16.203], [6.195, 6.371, 19.742], [4.438, 2.982, 20.328], [8.408, 1.526, 20.796], [9.681, 10.137, 22.416], [4.384, 8.391, 24.376], [4.307, 6.628, 20.208], [3.479, 6.175, 18.553], [4.383, 4.895, 24.377], [3.017, 4.892, 22.901], [1.936, 4.872, 18.544], [3.219, 3.012, 18.72], [1.574, 4.889, 24.423], [4.383, 1.392, 24.376], [9.633, 4.89, 24.374], [1.904, 6.64, 22.612], [7.202, 5.586, 17.073], [9.683, 3.139, 22.415], [6.826, 8.388, 24.421], [10.923, 8.603, 20.022], [7.155, 3.138, 22.612], [10.91, 1.264, 20.386], [5.681, 10.138, 24.002], [1.728, 1.475, 18.92], [9.873, 5.941, 15.552], [6.825, 1.388, 24.424], [6.045, 1.109, 17.323], [1.904, 3.139, 22.614], [1.904, 10.14, 22.613], [8.268, 4.888, 22.898], [8.456, 3.14, 18.723], [3.016, 1.39, 22.901], [10.133, 6.78, 20.29], [0.814, 6.519, 18.27], [8.266, 8.389, 22.898], [4.207, 10.18, 20.179], [3.368, 8.752, 16.208], [3.292, 0.124, 18.388], [4.432, 10.14, 22.417], [5.68, 6.638, 24.001], [7.153, 6.638, 22.61], [4.433, 6.641, 22.417], [8.918, 6.47, 18.691], [5.618, 1.241, 20.255], [1.575, 8.389, 24.425], [1.037, 0.028, 14.529], [5.353, 9.278, 18.87], [7.426, 4.937, 18.992], [3.504, 4.816, 20.77], [0.587, 4.984, 20.384], [1.575, 1.388, 24.425], [4.701, 5.449, 16.024], [6.825, 4.887, 24.423], [3.435, 8.389, 20.76], [3.09, 1.402, 20.738], [8.483, 4.83, 20.75], [4.872, 7.278, 14.263], [2.322, 4.535, 16.635], [8.347, 10.417, 18.817], [6.785, 4.903, 14.309], [5.941, 8.066, 16.653], [7.374, 8.274, 18.562], [4.182, 1.034, 13.619], [4.376, 3.223, 16.676], [5.533, 9.863, 14.604], [8.926, 6.168, 13.213], [0.863, 8.221, 15.982], [9.381, 9.794, 14.531], [2.709, 6.553, 15.197], [10.094, 7.108, 16.876], [8.5, 8.371, 20.782], [0.669, 3.159, 18.667], [0.732, 0.432, 17.585], [6.224, 6.391, 15.702], [6.577, 2.481, 12.903], [8.825, 8.468, 16.685], [6.101, 8.543, 12.303]]}, "run_times": ["melt and quench of 2 cells with the learned potential PET-MAD, 64 runs (166 atoms): 2,450 to 6,468 s each on 4 vCPUs (AMD EPYC, Intel Xeon).", "r²SCAN relaxation, 128 runs (166 atoms): 124 to 1,191 s each on 16 vCPUs (AMD EPYC, Intel Xeon).", "HSE06 single point, 4 runs (166 atoms): 526 to 824 s each on 16 vCPUs (AMD EPYC, Intel Xeon)."]}